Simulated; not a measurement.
{"formula": "La9InAl2", "space_group": "P4/mmm", "property": "relaxed structure and formation energy", "method": {"name": "r²SCAN", "program": "dft", "known_error": "On alloys and other crystals with few anions or none in our tests, it missed measured formation enthalpies by 0.05 eV per atom and volumes by 1.5% on average. Its competing phases and elements may have used any of our builds. Put on one zero, their energies agreed within 0.13 meV per atom in nine of ten, but about one magnetic run in fifty ended in another state."}, "notes": ["A learned potential took the relaxation's first steps, and DFT finished it. No distortion of lower symmetry was looked for, except any that an order of spins or orbitals brings, so the crystal may be unstable against one.", "The hull is built from a list of measured and predicted phases of these elements, in the same method. Most of those were relaxed by a learned potential and then loosely by DFT, which in a few left the potential's cell as it was.", "The states at the Fermi level are averaged over about 0.1 eV.", "A label such as La1 counts that element's sites, in the structure's order.", "The formation energy is relative to double hcp La, tetragonal In and fcc Al.", "Our list of phases has no other structure of this formula, so none was compared."], "caution": "Some of these results are doubtful; see the notes after them.", "structure": {"cell": {"a": 5.016, "c": 15.084}, "sites": [["La", "1a", 0, 0, 0], ["La", "2e", 0, 0.5, 0.5], ["La", "2g", 0, 0, 0.3362], ["La", "4i", 0, 0.5, 0.1714], ["In", "1c", 0.5, 0.5, 0], ["Al", "2h", 0.5, 0.5, 0.3345]], "relaxed_in": "r²SCAN", "before_relaxation": {"source": "a calculated one from the Alexandria database", "space_group": "P4/mmm", "cell": {"a": 5.001, "c": 14.999}, "sites": [["La", "1a", 0, 0, 0], ["La", "2e", 0, 0.5, 0.5], ["La", "2g", 0, 0, 0.3361], ["La", "4i", 0, 0.5, 0.1717], ["In", "1c", 0.5, 0.5, 0], ["Al", "2h", 0.5, 0.5, 0.3349]]}}, "values": {"formation_energy_eV_per_atom": -0.275, "energy_above_hull_meV_per_atom": 29, "cohesive_energy_eV_per_atom": 4.02, "band_gap_eV": 0.0, "states_at_fermi_level_per_eV_per_atom": 1.41, "unenhanced_sommerfeld_coefficient_mJ_per_K2_per_mol_of_atoms": 3.32, "density_g_per_cm3": 6.21, "volume_Å3_per_atom": 31.62, "magnetic_order": "ferromagnetic", "kind_of_order_is_decided_in_this_method": false, "net_moment_μB_per_formula_unit": 1.19, "dimensions_of_bonding": 3, "is_polar": false, "nearest_neighbours_Å": {"La–Al": 3.51, "La–La": 3.52, "La–In": 3.55}, "neighbours": {"La1": "4 In at 3.55 Å and 8 La at 3.60 Å [cuboctahedron]", "La2": "8 La (4 at 3.52 and 4 at 3.55 Å) and 4 Al at 3.54 Å [cuboctahedron]", "La3": "8 La (4 at 3.52 and 4 at 3.53 Å) and 4 Al at 3.55 Å [cuboctahedron]", "La4": "2 Al at 3.51 Å, 8 La (2 at 3.53, 4 at 3.55 and 2 at 3.60 Å) and 2 In at 3.60 Å [cuboctahedron]", "In": "12 La (4 at 3.55 and 8 at 3.60 Å) [cuboctahedron]", "Al": "12 La (4 at 3.51, 4 at 3.54 and 4 at 3.55 Å) [cuboctahedron]"}, "lowest_mixture_of_other_formulas": [{"formula": "La3Al", "space_group": "P6_3/mmc", "share_of_atoms": 0.667, "formation_energy_eV_per_atom": -0.259, "structure_is_from": "the Materials Project"}, {"formula": "La3In", "space_group": "P6_3/mmc", "share_of_atoms": 0.333, "formation_energy_eV_per_atom": -0.392, "structure_is_by_analogy": true}], "energy_above_that_mixture_meV_per_atom": 29}, "notes_on_the_results": {"notes": ["The La₃In in the mixture lies 6 meV per atom below a measured form, which is in space group Pm-3m (COD 1538828).", "The relaxed crystal is itself among the listed phases, one from Alexandria.", "The magnetic order is undecided, since the lowest states are too close to rank with confidence. DFT often gives a metal weak moments that the real one lacks, so this one's may not be real."]}, "run_times": {"relaxation_and_ground_state": ["The learned potential PET-MAD, first guess at the structure, which DFT may not use (12 atoms): 11 s on 4 vCPUs (AMD EPYC).", "r²SCAN single point, 19 runs (12 atoms): from 14 s (100 k-points, light settings) to 2.7 min (100 k-points, spin-polarised, light settings) on 4 vCPUs (AMD EPYC), summing to 22 min.", "r²SCAN single point, 9 runs (spin-polarised): from 19 s (24 atoms, 50 k-points, light settings) to 47 s (12 atoms, 256 k-points) on 16 vCPUs (AMD EPYC), summing to 4.9 min.", "r²SCAN relaxation, 2 runs (12 atoms, 128 k-points, spin-polarised, 4 steps): 35 to 39 s each on 16 vCPUs (AMD EPYC).", "r²SCAN single point with band energies (12 atoms, 256 k-points, bands at 85 k-points, spin-polarised): 61 s on 16 vCPUs (AMD EPYC).", "Together these used 3.4 vCPU-hours."]}}